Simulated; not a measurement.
{"formula": "LaScAl", "space_group": "P4/nmm", "property": "electric field gradients and quadrupole couplings", "method": {"name": "r²SCAN", "program": "dft", "known_error": "In our tests on 74 crystals, none a known magnet or with a U, 83 quadrupole couplings lay typically 10% from the measured ones, but small ones can be far off, and in four salts with nearly degenerate d orbitals Fe's Mössbauer splittings were mostly 1.6 to 3 times too large."}, "notes": ["The gradients are for atoms at rest. Vzz is the tensor's principal value of largest size. A coupling is the size of eQVzz/h, for the isotope's tabulated quadrupole moment Q (Stone, IAEA, INDC(NDS)-0833, 2021).", "The gradients are those of the magnetic state, whose order, uneven filling of the orbitals or slight distortion can give a site a gradient or an asymmetry that the structure's symmetry forbids. Where it makes a site's atoms differ, the largest is given. An NQR line leaves out the hyperfine field of that order, which would split it.", "The remaining notes are on the crystal's structure and ground state.", "r²SCAN can give a metal moments that are too large, or that the real one lacks, and can choose the wrong order."], "caution": "Some of these results are doubtful; see the notes after them.", "structure": {"origin_choice": 2, "cell": {"a": 3.555, "c": 12.624}, "sites": [["La", "2c", 0.25, 0.25, 0.137], ["Sc", "2c", 0.25, 0.25, 0.4234], ["Al", "2c", 0.25, 0.25, 0.6971]], "relaxed_in": "r²SCAN", "starting_structure": "a calculated one from the Alexandria database"}, "values": {"sites": {"La": {"Vzz_1e21_V_per_m2": -14.0, "asymmetry": 0.0, "isotope": "139La", "quadrupole_coupling_size_MHz": 69.5, "highest_NQR_line_MHz": 14.9}, "Sc": {"Vzz_1e21_V_per_m2": 0.6, "asymmetry": 0.0, "isotope": "45Sc", "quadrupole_coupling_size_MHz": 3.21, "highest_NQR_line_MHz": 0.687}, "Al": {"Vzz_1e21_V_per_m2": -1.71, "asymmetry": 0.0, "Vzz_axis": "along c", "isotope": "27Al", "quadrupole_coupling_size_MHz": 6.07, "highest_NQR_line_MHz": 1.82}}}, "ground_state": {"method": "r²SCAN", "program": "dft", "energy_above_hull_meV_per_atom": 82, "magnetic_order": "ferromagnetic", "kind_of_order_is_decided_in_this_method": false}, "notes_on_the_results": {"notes": ["By Löwdin's projections, Al's p orbital along the axis of Vzz holds 0.91 electrons, and the two across it 0.75 each on average. These counts move charge from anions to cations, so they compare only between sites with like neighbours, and to about 0.03 electron. In our tests an imbalance of under 0.2 electron followed the gradient poorly.", "At La and Sc, a coarser mesh of k-points may change the gradient by up to a quarter, or by 0.04 × 10²¹ V/m² where it is small.", "The remaining notes are on the crystal's structure and ground state.", "The magnetic order is undecided, since the lowest states are too close to rank with confidence."]}, "run_times": {"this_property": ["r²SCAN single point with electric field gradients, 2 runs (6 atoms, spin-polarised): 11 s (1,176 k-points) and 32 s (2,560 k-points) on 16 vCPUs (AMD EPYC).", "r²SCAN single point (6 atoms, 576 k-points, spin-polarised): 69 s on 4 vCPUs (Intel Xeon).", "Together these used 16 vCPU-minutes."]}}